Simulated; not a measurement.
{"material": "amorphous SiO₂/largely crystalline HfO₂ with an oxide layer of 50% Li and 50% Sr", "family": "dipole layers between amorphous silica and largely crystalline hafnia", "design": {"dopant": "Sr", "codopant": "Li", "share": 50}, "added_cations_1e14_per_cm2": {"Li": 3.63, "Sr": 3.63}, "method": "Learned potentials made this structure. NEP89 quenched the two films, and PET-MAD relaxed them, and then, with every mass set to 25 u, melted the middle of the stack at 5000 K, held it at 3200 K for 4.5 ps, cooled it to 1400 K in 9 ps and then to 100 K, and relaxed it. r²SCAN at 500 eV (PAW, Γ point, dipole correction) then relaxed it for up to 12 steps, towards 0.12 eV/Å. Atoms tagged 0 stayed where the potentials put them, and those tagged 2 moved as one body. The undoped stacks' and crystalline oxides' values were calculated beforehand in the DFT code, with the same PAW files. A threshold shift is the vacuum step of a blank, which is the same stack with a layer of HfO₂, less this stack's.", "check_against_measurements": "This method missed its check: for six elements, differences between mean shifts were 0.32 V off, where 0.25 was allowed and predicting no change gives 0.44. That supports a large change's direction, and not its size. The other quantities are unchecked. No measured shift was compared for Li. Measured with Sr alone, in other stacks: the most negative of five caps of unknown dose (Kirsch et al., Applied Physics Letters, 2008), whose shifts were 0.25 to 0.6 V in size (Sivasubramani et al., VLSI Symposium 2007).", "limits": "There is no silicon channel, gate metal or fixed charge, and the layer was put at the interface by hand. The potentials have no explicit long-range electrostatics. PET-MAD's energies favour large dipoles more than r²SCAN's do, so it probably exaggerates differences between layers. The slab's free faces can set its gap. The melt's height is fixed by an assumed volume for each oxide, which the added thickness mostly repeats.", "note": "This is one small glass. Its step scatters from glass to glass by 0.6 to 1.2 V, depending on the layer, so only the mean of many is a prediction. A state's shares are as the DFT code divides it among the atoms, and another division would give other shares.", "zero_of_the_shifts": "The blank only adds HfO₂ to HfO₂, which should shift nothing, yet its vacuum step lies 0.26 ± 0.05 V from that of the stack with no layer, for an unknown cause. So the zero of these shifts is unsure by about that much, and those from the blank were mostly more negative than the measured ones.", "threshold_shift_of_all_cells_V": {"mean": -0.884, "standard_error": 0.082, "cells": 128, "mean_from_the_stack_with_no_layer": -0.619}, "r2SCAN": {"vacuum_step_hafnia_less_silica_eV": -0.991, "slab_gap_eV": 4.295, "highest_filled_state_shares": {"O": 0.94, "Si": 0.03, "Hf": 0.01, "Li": 0.01, "Sr": 0.01}, "lowest_empty_state_shares": {"O": 0.41, "Si": 0.0, "Hf": 0.58, "Li": 0.01, "Sr": 0.01}, "threshold_shift_V": -0.553, "largest_force_left_eV_per_angstrom": 0.099, "dopants": {"Li": {"effective_coordination_number": 3.13, "oxygen_bond_angstrom": 1.941, "share_of_its_oxygens_on_Si": 0.82, "share_of_its_oxygens_on_Hf": 0.18}, "Sr": {"effective_coordination_number": 5.89, "oxygen_bond_angstrom": 2.54, "share_of_its_oxygens_on_Si": 0.62, "share_of_its_oxygens_on_Hf": 0.62}}, "Si_O_Si_bridges": 42, "oxygens_on_one_Si": 12, "O_O_bonds": 0}, "structure_from_the_learned_potentials": {"cell_angstrom": [10.5, 10.5, 28.0], "elements": "O Si Si Si O O O Si O O O O O O O Si O O Si Si O O Si O O Si O O Si O Si O Si O Si O O O Si O O O O O Si Si O O O Si O O O O Si O O Si O O O O O Si O Si O Si Si Si O O O O O Hf O Hf O O Hf Hf Hf Hf Hf O O O Hf O O O O Hf O Hf O O O O O O O O O O O O O Hf O Hf Hf O Hf Hf O O O O Hf Hf O O O Hf O O Hf O Hf Hf Hf O O O Hf O O O O Hf O O O Li Sr O Sr O Li O Li O O Sr Sr Li", "tags": "11101010011010101100010010001110100001111110111101101010100001010011101011112111111121212122222122121222122212212221111121112221112222112212212111111111111111", "positions_angstrom": [[2.45, 5.652, 12.275], [7.882, 9.392, 10.09], [5.229, 7.031, 12.304], [6.634, 8.382, 7.433], [8.345, 1.286, 15.136], [3.826, 2.789, 8.748], [9.41, 8.813, 9.979], [9.465, 2.589, 8.201], [0.504, 2.255, 7.737], [0.728, 8.051, 15.022], [0.14, 4.429, 12.018], [0.215, 10.23, 7.695], [7.471, 8.781, 11.561], [9.564, 5.928, 6.014], [8.174, 0.454, 10.334], [0.152, 10.073, 6.059], [2.547, 10.335, 12.235], [7.082, 4.035, 11.278], [8.408, 1.641, 5.764], [4.251, 2.934, 7.208], [5.741, 6.997, 7.435], [5.049, 0.704, 11.79], [5.97, 5.375, 7.356], [7.142, 5.053, 6.292], [5.44, 6.236, 10.903], [5.689, 0.572, 6.026], [8.088, 7.968, 6.89], [10.138, 7.206, 8.324], [1.725, 0.914, 11.329], [4.625, 8.488, 11.992], [5.973, 4.735, 10.415], [8.391, 1.663, 7.399], [3.247, 3.356, 10.158], [6.766, 9.087, 8.875], [2.854, 0.858, 6.072], [1.548, 0.157, 5.4], [4.211, 0.313, 5.356], [1.396, 0.478, 9.829], [9.9, 7.261, 9.913], [9.739, 6.046, 15.657], [2.068, 4.461, 10.021], [2.009, 5.661, 14.889], [4.448, 6.359, 13.606], [4.683, 4.481, 6.909], [3.106, 5.361, 13.72], [8.1, 7.384, 12.147], [4.366, 9.985, 14.096], [2.63, 2.258, 11.222], [3.076, 2.492, 6.147], [7.812, 2.282, 13.943], [8.658, 6.548, 10.824], [6.43, 4.784, 8.792], [0.727, 6.669, 10.587], [9.149, 4.119, 7.804], [9.735, 7.465, 14.798], [2.651, 0.53, 7.682], [6.774, 6.883, 12.975], [9.586, 7.378, 6.791], [9.504, 0.503, 5.366], [8.792, 3.213, 5.365], [6.974, 1.133, 5.175], [4.621, 3.862, 10.828], [6.045, 9.573, 6.52], [4.249, 10.038, 12.484], [5.433, 1.809, 7.063], [8.686, 4.574, 6.31], [9.477, 2.472, 9.853], [9.236, 1.441, 11.116], [1.26, 5.249, 11.247], [1.196, 0.878, 8.316], [0.171, 1.079, 11.856], [10.424, 8.464, 5.893], [8.34, 2.794, 19.088], [3.065, 8.127, 17.004], [1.407, 2.893, 19.109], [8.29, 7.038, 17.242], [10.137, 1.425, 21.009], [3.111, 4.292, 18.63], [4.819, 8.064, 19.169], [8.528, 5.324, 18.45], [4.873, 1.551, 17.639], [10.114, 4.105, 18.717], [10.248, 9.376, 18.679], [6.635, 9.516, 18.712], [6.637, 5.204, 22.398], [1.151, 5.286, 18.114], [4.888, 9.156, 22.762], [6.52, 2.928, 17.097], [4.888, 7.788, 21.292], [6.524, 5.72, 16.958], [3.132, 3.954, 20.812], [6.636, 6.672, 21.003], [10.14, 3.954, 20.815], [10.136, 5.203, 22.401], [3.134, 1.425, 21.007], [8.452, 1.476, 17.267], [4.884, 3.907, 22.763], [1.389, 9.153, 22.764], [8.456, 8.214, 15.476], [10.136, 6.673, 21.008], [4.87, 0.088, 19.022], [1.389, 3.906, 22.775], [1.386, 1.096, 22.824], [8.386, 1.099, 22.823], [1.406, 0.111, 18.891], [8.383, 6.351, 22.822], [6.644, 3.952, 20.815], [4.888, 1.097, 22.816], [4.948, 5.339, 18.976], [4.887, 2.538, 21.291], [6.644, 9.201, 20.809], [1.364, 1.6, 17.355], [1.386, 7.788, 21.289], [1.385, 6.35, 22.822], [8.387, 7.79, 21.29], [1.521, 6.752, 16.639], [6.211, 2.228, 13.856], [6.448, 8.229, 17.132], [8.409, 0.049, 18.772], [1.49, 8.114, 19.221], [10.137, 10.45, 22.395], [3.053, 9.422, 18.688], [1.517, 1.881, 15.391], [8.246, 8.034, 19.07], [3.138, 6.674, 21.007], [6.639, 10.453, 22.394], [10.139, 9.202, 20.808], [6.54, 0.412, 17.095], [6.689, 4.223, 18.604], [10.213, 0.309, 17.09], [1.386, 2.541, 21.298], [8.389, 2.542, 21.296], [3.136, 10.449, 22.394], [8.392, 3.908, 22.773], [10.065, 2.905, 17.118], [10.254, 7.771, 17.465], [3.136, 5.202, 22.399], [6.64, 1.424, 21.004], [3.188, 0.384, 17.105], [4.888, 6.35, 22.825], [8.39, 9.156, 22.765], [4.876, 6.837, 17.593], [3.136, 9.201, 20.807], [3.353, 5.642, 17.077], [8.355, 1.835, 12.413], [2.961, 3.034, 15.374], [2.116, 10.029, 14.894], [3.276, 2.914, 17.208], [0.126, 3.868, 14.535], [9.34, 7.417, 13.185], [8.816, 4.434, 11.652], [8.319, 3.785, 14.166], [4.523, 2.353, 12.951], [3.745, 3.902, 13.97], [4.91, 2.835, 19.185], [6.666, 9.832, 14.909], [6.139, 4.596, 14.717], [6.44, 1.99, 11.62]]}, "structure_after_r2SCAN": {"cell_angstrom": [10.5, 10.5, 28.0], "elements": "O Si Si Si O O O Si O O O O O O O Si O O Si Si O O Si O O Si O O Si O Si O Si O Si O O O Si O O O O O Si Si O O O Si O O O O Si O O Si O O O O O Si O Si O Si Si Si O O O O O Hf O Hf O O Hf Hf Hf Hf Hf O O O Hf O O O O Hf O Hf O O O O O O O O O O O O O Hf O Hf Hf O Hf Hf O O O O Hf Hf O O O Hf O O Hf O Hf Hf Hf O O O Hf O O O O Hf O O O Li Sr O Sr O Li O Li O O Sr Sr Li", "tags": "11101010011010101100010010001110100001111110111101101010100001010011101011112111111121212122222122121222122212212221111121112221112222112212212111111111111111", "positions_angstrom": [[2.492, 5.844, 12.081], [7.883, 9.512, 10.033], [5.243, 7.314, 12.136], [6.634, 8.382, 7.433], [8.479, 1.923, 14.974], [3.826, 2.789, 8.748], [9.409, 8.946, 9.898], [9.465, 2.589, 8.201], [0.504, 2.255, 7.737], [0.812, 8.521, 14.67], [0.157, 4.596, 11.844], [0.215, 10.23, 7.695], [7.485, 8.946, 11.512], [9.564, 5.928, 6.014], [8.158, 0.576, 10.294], [0.152, 10.073, 6.059], [2.606, 10.544, 12.166], [7.024, 4.174, 11.259], [8.408, 1.641, 5.764], [4.251, 2.934, 7.208], [5.741, 6.997, 7.435], [5.072, 1.001, 11.668], [5.97, 5.375, 7.356], [7.142, 5.053, 6.292], [5.428, 6.409, 10.795], [5.689, 0.572, 6.026], [8.088, 7.968, 6.89], [10.138, 7.206, 8.324], [1.7, 1.067, 11.293], [4.706, 8.779, 11.743], [5.93, 4.874, 10.387], [8.391, 1.663, 7.399], [3.205, 3.496, 10.076], [6.766, 9.087, 8.875], [2.854, 0.858, 6.072], [1.548, 0.157, 5.4], [4.211, 0.313, 5.356], [1.378, 0.518, 9.833], [9.887, 7.393, 9.881], [9.808, 6.593, 15.512], [2.068, 4.631, 9.855], [2.006, 6.056, 14.674], [4.394, 6.796, 13.445], [4.683, 4.481, 6.909], [3.128, 5.725, 13.547], [8.096, 7.532, 12.048], [4.477, 10.2, 13.936], [2.526, 2.451, 11.144], [3.076, 2.492, 6.147], [7.827, 2.76, 13.738], [8.612, 6.682, 10.721], [6.43, 4.784, 8.792], [0.737, 6.878, 10.553], [9.149, 4.119, 7.804], [9.816, 7.923, 14.534], [2.651, 0.53, 7.682], [6.762, 7.043, 12.851], [9.586, 7.378, 6.791], [9.504, 0.503, 5.366], [8.792, 3.213, 5.365], [6.974, 1.133, 5.175], [4.556, 4.029, 10.775], [6.045, 9.573, 6.52], [4.316, 10.29, 12.338], [5.433, 1.809, 7.063], [8.686, 4.574, 6.31], [9.506, 2.549, 9.832], [9.233, 1.55, 11.086], [1.28, 5.424, 11.095], [1.196, 0.878, 8.316], [0.15, 1.174, 11.844], [10.424, 8.464, 5.893], [8.413, 3.531, 18.794], [3.08, 8.804, 16.7], [1.473, 3.616, 18.822], [8.371, 7.724, 16.967], [10.204, 2.189, 20.702], [3.191, 4.99, 18.324], [4.891, 8.801, 18.839], [8.6, 6.043, 18.182], [4.944, 2.248, 17.361], [10.188, 4.821, 18.421], [10.315, 10.067, 18.383], [6.698, 10.229, 18.413], [6.704, 5.968, 22.091], [1.244, 5.992, 17.863], [4.956, 9.92, 22.456], [6.594, 3.645, 16.809], [4.956, 8.552, 20.985], [6.601, 6.414, 16.678], [3.2, 4.718, 20.505], [6.704, 7.436, 20.696], [10.208, 4.718, 20.508], [10.204, 5.967, 22.094], [3.202, 2.189, 20.7], [8.521, 2.168, 17.044], [4.951, 4.671, 22.456], [1.457, 9.917, 22.457], [8.547, 8.762, 15.108], [10.203, 7.437, 20.701], [4.941, 0.829, 18.754], [1.456, 4.67, 22.468], [1.453, 1.86, 22.518], [8.454, 1.863, 22.516], [1.493, 0.826, 18.6], [8.45, 7.115, 22.515], [6.711, 4.716, 20.508], [4.955, 1.861, 22.51], [5.013, 6.087, 18.674], [4.955, 3.302, 20.984], [6.712, 9.965, 20.502], [1.424, 2.271, 17.092], [1.453, 8.552, 20.982], [1.453, 7.114, 22.515], [8.455, 8.554, 20.983], [1.595, 7.351, 16.339], [6.234, 2.594, 13.782], [6.548, 8.932, 16.826], [8.467, 0.765, 18.526], [1.553, 8.844, 18.925], [10.204, 11.214, 22.088], [3.129, 10.124, 18.386], [1.561, 2.401, 15.118], [8.336, 8.763, 18.767], [3.206, 7.438, 20.7], [6.706, 11.217, 22.087], [10.206, 9.966, 20.501], [6.613, 1.118, 16.832], [6.754, 4.957, 18.309], [10.27, 0.985, 16.845], [1.453, 3.305, 20.992], [8.456, 3.306, 20.989], [3.203, 11.213, 22.087], [8.459, 4.672, 22.466], [10.156, 3.589, 16.838], [10.336, 8.479, 17.144], [3.203, 5.966, 22.092], [6.708, 2.188, 20.697], [3.292, 1.059, 16.813], [4.956, 7.114, 22.518], [8.458, 9.92, 22.458], [4.949, 7.548, 17.274], [3.203, 9.965, 20.5], [3.444, 6.324, 16.76], [8.324, 2.044, 12.311], [3.014, 3.47, 15.106], [2.229, 10.511, 14.747], [3.315, 3.59, 16.917], [0.118, 4.335, 14.357], [9.405, 7.592, 12.977], [8.775, 4.621, 11.648], [8.319, 4.287, 13.755], [4.617, 2.81, 12.73], [3.863, 4.316, 13.8], [4.972, 3.588, 18.869], [6.753, 10.441, 14.668], [6.17, 5.064, 14.578], [6.486, 2.183, 11.41]]}, "run_times": ["melt and quench of 2 cells with the learned potential PET-MAD, 64 runs (158 atoms): 2,682 to 5,552 s each on 4 vCPUs (AMD EPYC, Intel Xeon).", "r²SCAN relaxation, 128 runs (158 atoms): 75 to 1,528 s each on 16 vCPUs (AMD EPYC, Intel Xeon).", "HSE06 single point, 4 runs (158 atoms): 374 to 922 s each on 16 vCPUs (AMD EPYC, Intel Xeon)."]}